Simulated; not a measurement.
{"material": "amorphous As₂₆Ge₂₆Ga₁₇Se₃₁", "nominal_atomic_percent": {"As": 26.0, "Ga": 17.0, "Ge": 26.0, "Se": 31.0}, "how_its_cells_were_made": "A learned potential (a NEP) cooled 6 melts of about 100 atoms (starting temperature 1200 K) at 0.7 K/ps, under 0.3 GPa, and another, PET-MAD, annealed them. VASP, in r²SCAN+rVV10 without spin, then relaxed each glass's atoms and volume at 0 K. The melts were cooled under a load, which was chosen to bring six trial glasses near their measured densities. So fast a quench leaves more disorder than a real glass has, and the composition may really crystallise or unmix.", "cell": "Number 4 of 6. One cell's values scatter about the glass's.", "atoms_in_the_cell": {"As": 27, "Ga": 17, "Ge": 27, "Se": 32}, "structure": {"method": "A learned potential's quench, last relaxed in r²SCAN+rVV10 by our DFT code.", "cubic_cell_side_angstrom": 13.748, "positions_angstrom": {"As": [[7.21, 8.55, 13.25], [9.38, 0.09, 1.58], [7.19, 11.83, 11.34], [7.2, 6.33, 1.56], [5.52, 8.37, 11.53], [12.41, 12.13, 6.25], [12.35, 3.55, 7.01], [8.58, 9.89, 11.7], [5.65, 4.74, 9.78], [6.72, 10.55, 6.46], [3.4, 11.7, 6.77], [5.99, 11.36, 4.24], [9.4, 7.05, 4.8], [3.83, 13.64, 5.3], [9.82, 3.56, 3.09], [2.1, 12.5, 8.67], [9.38, 13.22, 4.84], [12.53, 1.19, 3.35], [3.74, 7.13, 12.73], [1.78, 3.52, 5.16], [12.65, 1.8, 8.79], [5.84, 0.73, 6.54], [7.83, 10.36, 2.89], [5.6, 12.25, 7.77], [7.2, 0.4, 0.51], [9.5, 1.38, 6.36], [2.75, 4.22, 7.66]], "Ga": [[1.17, 6.84, 3.33], [3.43, 11.6, 10.61], [0.48, 9.94, 3.67], [6.02, 6.04, 6.27], [10.36, 4.78, 7.95], [11.14, 8.63, 5.49], [2.74, 2.29, 0.51], [13.39, 11.31, 12.18], [9.75, 4.38, 11.32], [1.57, 8.46, 10.07], [11.19, 0.1, 7.63], [6.45, 1.54, 2.58], [8.05, 1.45, 12.23], [10.72, 5.79, 3.1], [3.82, 3.71, 3.88], [13.65, 11.56, 8.27], [12.19, 8.55, 1.36]], "Ge": [[11.12, 2.38, 4.92], [4.35, 6.0, 8.13], [12.4, 1.75, 12.87], [0.15, 13.56, 4.93], [4.01, 4.97, 11.59], [6.99, 6.73, 10.29], [0.32, 3.11, 3.15], [6.25, 10.21, 0.99], [4.62, 1.53, 11.17], [3.93, 13.23, 12.31], [13.17, 7.49, 6.79], [10.4, 2.29, 0.93], [0.36, 5.19, 7.84], [7.24, 3.93, 2.88], [5.57, 10.57, 9.87], [9.83, 10.37, 0.01], [1.9, 1.22, 5.96], [2.86, 2.55, 9.56], [13.01, 5.65, 10.07], [7.45, 7.93, 3.48], [8.89, 11.67, 6.73], [10.46, 12.71, 13.46], [6.97, 13.65, 4.48], [4.79, 6.99, 1.24], [5.95, 12.24, 13.38], [1.29, 1.08, 8.34], [8.42, 5.94, 6.84]], "Se": [[9.28, 12.76, 8.78], [11.22, 6.8, 8.99], [6.75, 1.4, 10.23], [4.19, 9.27, 1.73], [0.87, 8.49, 1.6], [11.94, 9.41, 12.84], [8.66, 3.52, 13.39], [5.93, 3.82, 5.04], [1.85, 3.99, 11.16], [0.49, 6.99, 11.56], [10.44, 9.94, 7.32], [0.64, 3.47, 0.82], [11.79, 9.91, 3.44], [3.56, 8.21, 8.7], [12.07, 4.4, 11.92], [8.89, 6.55, 11.66], [13.04, 5.35, 3.92], [3.1, 5.57, 2.38], [10.75, 6.73, 0.97], [2.06, 0.17, 13.51], [5.46, 7.79, 4.77], [1.85, 10.2, 11.85], [13.5, 9.15, 8.63], [9.29, 3.19, 9.35], [10.26, 0.6, 11.64], [3.95, 1.69, 2.56], [1.46, 8.28, 5.26], [4.76, 3.16, 13.07], [1.47, 12.08, 3.52], [12.62, 12.42, 10.28], [7.79, 7.85, 8.34], [12.79, 12.88, 0.28]]}}, "density": {"method": "The volume that VASP's r²SCAN+rVV10 gave after the learned potential's quench.", "known_error": "It was about 4% under the measured density in 32 chalcogenide glasses and films.", "g_per_cm3": 4.92}, "thermal_conductivity": {"method": "Calculated by the harmonic theory of Allen and Feldman, in r²SCAN+rVV10 without spin, by our plane-wave PAW DFT code. That relaxed the cell's atoms again at its volume, to 0.003 eV/Å, and found its force constants by perturbation theory, at 420 eV and Γ. They were interpolated to 4×4×4 wavevectors, with the long-ranged forces of the Born charges. A mode's diffusivity sums its couplings to the others by the heat flux, and we gave that sum's delta function a Gaussian's standard deviation of 0.5 meV, which is four spacings of the lower half of the modes. The modes have Bose–Einstein statistics, and the structure is frozen at every temperature. Anharmonicity, the long free paths of sound waves, any electrons' heat and a film's interfaces are left out.", "known_error": "It usually reads low, and it failed its check on changes. For about 35 chalcogenide glasses and films at room temperature, it gave a median of about 0.75 of the measured value, and 0.6 to 1.15 for eight in ten. Most bulk selenides read about 0.7, as did Ge₂Sb₂Te₅, the best-measured film, while one laboratory's films and two Te-rich glasses mostly read high. It followed the changes among bulk Ge–Ga–Se glasses, but among like tellurides it did worse than assuming none. Other temperatures are unchecked, and many such glasses soften or crystallise below 600 K.", "at_300_k_w_per_m_k": 0.248, "along_x_y_and_z_at_300_k_w_per_m_k": [0.256, 0.272, 0.216], "by_temperature_w_per_m_k": {"100 K": 0.212, "150 K": 0.232, "200 K": 0.241, "250 K": 0.245, "300 K": 0.248, "400 K": 0.25, "500 K": 0.252, "600 K": 0.252}}, "dielectric_response": {"method": "Perturbation theory in r²SCAN+rVV10 by our DFT code, on one shifted k-point, with the ions' part from the harmonic modes at Γ. One soft mode can dominate that part in a cell.", "known_error": "These weren't checked against measurements, and defect levels in a quenched cell's gap can inflate them. In 99 chalcogenide cells the electronic constant was a median 6% above that of a method in VASP, and the static one 9%. In this cell, the program warned that the k-points may be too few for this response.", "electronic_dielectric_constant": 12.7, "static_dielectric_constant": 20.4, "mean_born_charges_e": {"As": -0.61, "Ga": 2.48, "Ge": 1.5, "Se": -2.07}}, "run_times": ["r²SCAN+rVV10 relaxation, perturbation theory with a field and Allen–Feldman sums in our DFT code (103 atoms): 3,372 s on 16 vCPUs (AMD EPYC)."]}